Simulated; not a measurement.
{"formula": "K2(N3)I", "space_group": "P4/mbm", "property": "Bader charges", "method": {"name": "r²SCAN, with Bader's analysis of the density", "program": "our DFT code", "known_error": "In our tests on over 100 crystals, our DFT code's and VASP's mean charges of an element differed by 0.01 e in the median, and by about 0.3 e at most, in perchlorates, where our DFT code's match a calculation with all the electrons."}, "notes": ["Sites are numbered by element in the order of the structure's list, and are given only where an element's atoms differ by 0.05 e or more.", "A Bader charge is not an oxidation state: in a salt it's usually smaller, and in an alloy it also counts how the atoms share the space.", "Our own script averages the atoms' charges, and gives any maximum of the density on a bond between two like atoms of a non-metal or metalloid to those atoms.", "The values leave out spin–orbit coupling.", "The remaining notes are on the crystal's structure and ground state.", "r²SCAN makes azides too stable beside N₂. So an azide can seem stable though the real one would release energy by giving off N₂.", "The gap in r²SCAN is typically 20 to 30% too narrow, by our tests.", "With spin–orbit coupling a gap in r²SCAN is usually too narrow, so it needn't be nearer the real one than the gap without."], "structure": {"cell": {"a": 6.077, "c": 7.712}, "sites": [["K", "4e", 0, 0, 0.2661], ["N", "2c", 0, 0.5, 0.5], ["N", "4h", 0.1368, 0.6368, 0.5], ["I", "2d", 0, 0.5, 0]], "relaxed_in": "r²SCAN", "starting_structure": "a calculated one, made by putting other elements into a structure from the Materials Project or the Crystallography Open Database and relaxing it with the learned potential PET-OMat"}, "values": {"mean_charges_e": {"K": 0.85, "N": -0.29, "I": -0.82}, "charges_of_unlike_sites_e": {"N1": -0.25, "N2": -0.32}, "mean_basin_volumes_Å3": {"K": 21.5, "N": 15.1, "I": 54.0}}, "ground_state": {"method": "r²SCAN", "program": "our DFT code", "energy_above_hull_meV_per_atom": 8, "magnetic_order": "none"}, "run_times": {"this_property": ["Our DFT code, r²SCAN single point with Bader charges (12 atoms, 150 k-points): 14 s on 4 vCPUs (Intel Xeon)."]}}